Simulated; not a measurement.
{"formula": "HfMn4In", "space_group": "F-43m", "property": "relaxed structure and formation energy", "method": {"name": "r²SCAN", "program": "dft", "known_error": "On magnetic metals in our tests, it missed measured formation enthalpies by 0.08 eV per atom and volumes by 2% on average. Its competing phases and elements may have used any of our builds. Put on one zero, their energies agreed within 0.13 meV per atom in nine of ten, but about one magnetic run in fifty ended in another state."}, "notes": ["A learned potential took the relaxation's first steps, and DFT finished it. No distortion of lower symmetry was looked for, except any that an order of spins or orbitals brings, so the crystal may be unstable against one.", "The values with spin–orbit coupling rest on a further run, with no atom moved and the spins started along c. All the others leave it out.", "The hull is built from a list of measured and predicted phases of these elements, in the same method. Most of those were relaxed by a learned potential and then loosely by DFT, which in a few left the potential's cell as it was.", "In our tests the cohesive energies of 22 transition metals missed by 0.4 eV per atom on average, and a compound carries its elements' errors in proportion.", "The states at the Fermi level are averaged over about 0.1 eV.", "Our list of phases has no other structure of this formula, so none was compared.", "r²SCAN can give a metal moments that are too large, or that the real one lacks, and can choose the wrong order.", "r²SCAN's large moments on Mn made several metals' volumes over 5% too large in our tests."], "caution": "Some of these results are doubtful; see the notes after them.", "structure": {"cell": {"a": 7.279}, "sites": [["Hf", "4a", 0, 0, 0], ["Mn", "16e", 0.6245, 0.6245, 0.6245], ["In", "4c", 0.25, 0.25, 0.25]], "relaxed_in": "r²SCAN", "before_relaxation": {"source": "a guess, made by putting other elements into a known structure and scaling its cell", "space_group": "F-43m", "cell": {"a": 7.01}, "sites": [["Hf", "4a", 0, 0, 0], ["Mn", "16e", 0.6248, 0.6248, 0.6248], ["In", "4c", 0.25, 0.25, 0.25]]}}, "values": {"formation_energy_eV_per_atom": -0.088, "energy_above_hull_meV_per_atom": 29, "cohesive_energy_eV_per_atom": 3.7, "band_gap_eV": 0.0, "states_at_fermi_level_per_eV_per_atom": 0.76, "unenhanced_sommerfeld_coefficient_mJ_per_K2_per_mol_of_atoms": 1.78, "density_g_per_cm3": 8.84, "volume_Å3_per_atom": 16.07, "magnetic_order": "antiferromagnetic", "kind_of_order_is_decided_in_this_method": true, "net_moment_μB_per_formula_unit": 0.0, "formation_energy_with_spin_orbit_eV_per_atom": -0.089, "band_gap_with_spin_orbit_eV": 0.0, "states_at_fermi_level_with_spin_orbit_per_eV_per_atom": 0.76, "dimensions_of_bonding": 3, "is_polar": false, "nearest_neighbours_Å": {"Mn–Mn": 2.56, "Hf–Mn": 3.02, "Mn–In": 3.02}, "neighbours": {"Hf": "12 Mn at 3.02 Å and 4 In at 3.15 Å", "Mn": "6 Mn (3 at 2.56 and 3 at 2.58 Å), 3 In at 3.02 Å and 3 Hf at 3.02 Å [icosahedron]", "In": "12 Mn at 3.02 Å and 4 Hf at 3.15 Å"}, "lowest_mixture_of_other_formulas": [{"formula": "Mn3In", "space_group": "P6_3/mmc", "share_of_atoms": 0.491, "formation_energy_eV_per_atom": -0.032, "structure_is_by_analogy": true}, {"formula": "HfMn2", "space_group": "P6_3/mmc", "share_of_atoms": 0.447, "formation_energy_eV_per_atom": -0.192, "structure_is_from": "the Materials Project"}, {"formula": "Hf2In5", "space_group": "P4/mbm", "share_of_atoms": 0.061, "formation_energy_eV_per_atom": -0.251, "structure_is_from": "the Materials Project"}], "energy_above_that_mixture_meV_per_atom": 29}, "notes_on_the_results": {"notes": ["The formation energy is relative to hcp Hf, antiferromagnetic δ-Mn (lower in r²SCAN than its usual form) and tetragonal In.", "In its magnetic order, a distortion strains the crystal by up to 0.6% and shifts atoms by up to 0.03 Å, which is averaged out in the structure that is given."]}, "run_times": {"relaxation_and_ground_state": ["The learned potential PET-OMat, first guess at the structure, which DFT may not use (6 atoms): 11 s on 4 vCPUs (AMD EPYC).", "r²SCAN single point, 2 runs (6 atoms, spin-polarised): 17 s (5×5×5 k-mesh) and 19 s (432 k-points, light settings) on 4 vCPUs (AMD EPYC).", "r²SCAN relaxation, 2 runs (6 atoms, spin-polarised): 15 s (7×7×7 k-mesh, 4 steps) and 34 s (432 k-points, 9 steps) on 4 vCPUs (AMD EPYC).", "r²SCAN relaxation, 3 runs (spin-polarised): from 17 s (12 atoms, 245 k-points, 5 steps) to 26 s (12 atoms, 245 k-points, 6 steps) on 16 vCPUs (AMD EPYC), summing to 64 s.", "r²SCAN single point, 10 runs (spin-polarised): from 11 s (6 atoms, 432 k-points, light settings) to 38 s (12 atoms, 256 k-points, light settings) on 4 vCPUs (AMD EPYC), summing to 3.9 min.", "r²SCAN single point, 3 runs (12 atoms, spin-polarised): from 17 s (216 k-points, light settings) to 31 s (490 k-points) on 16 vCPUs (AMD EPYC), summing to 72 s.", "r²SCAN single point with band energies (12 atoms, 490 k-points, bands at 138 k-points, spin-polarised): 45 s on 16 vCPUs (AMD EPYC).", "r²SCAN single point with density of states (12 atoms, 108 k-points, 864-point k-mesh for the density of states, spin-polarised): 19 s on 16 vCPUs (AMD EPYC).", "r²SCAN+SOC single point with density of states (12 atoms, 108 k-points, 864-point k-mesh for the density of states): 44 s on 16 vCPUs (AMD EPYC).", "Together these used 87 vCPU-minutes."]}}